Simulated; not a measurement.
{"formula": "CaCu9Sn2", "space_group": "P4/mbm", "property": "plasma frequency and Fermi velocity", "method": {"name": "r²SCAN", "program": "The DFT code and BoltzTraP2 26.3.1", "known_error": "In our tests on 28 metals, its plasma frequencies missed the measured ones by 13% in the median and were mostly too high, most of all in the magnets Fe and FeSn, at 1.7 and 2.6 times the measured."}, "notes": ["BoltzTraP2 interpolated the bands from 2670 irreducible k-points. The sums over the Fermi surface are at 300 K, without spin–orbit coupling. The plasma frequency is Drude's, unscreened. All electrons are taken to have one mean free path λ, which isn't calculated. Correlations that make electrons heavier are left out."], "structure": {"cell": {"a": 8.365, "c": 5.008}, "sites": [["Ca", "2a", 0, 0, 0], ["Cu", "2c", 0, 0.5, 0.5], ["Cu", "8j", 0.0681, 0.2047, 0.5], ["Cu", "8k", 0.1721, 0.6721, 0.246], ["Sn", "4g", 0.3716, 0.8716, 0]], "relaxed_in": "r²SCAN", "starting_structure": "a calculated one from the Alexandria database"}, "values": {"plasma_frequency_eV": 3.63, "rms_fermi_velocity_1e5_m_per_s": 4.78, "resistivity_times_mean_free_path_1e-16_ohm_m2": 19.6, "lowest_plasma_frequency_eV": 3.22, "highest_plasma_frequency_eV": 4.34, "resistivity_times_mean_free_path_along_best_axis_1e-16_ohm_m2": 14.6, "resistivity_times_mean_free_path_along_worst_axis_1e-16_ohm_m2": 23.6}, "ground_state": {"method": "r²SCAN", "program": "dft", "energy_above_hull_meV_per_atom": 41, "magnetic_order": "none"}, "notes_on_the_results": {"notes": ["The plasma frequency is 3.22 eV in the ab plane and 4.34 along c, with a root mean square of 3.63. On their own k-mesh, these sums have 0.32 states per eV and atom at the Fermi level.", "The resistivity times λ is 23.6 × 10⁻¹⁶ Ω m² in the ab plane and 14.6 along c, with a harmonic mean of 19.6."]}, "run_times": {"this_property": ["r²SCAN single point with band energies, 19 runs (24 atoms, 128 k-points): from 29 s (bands at 36 k-points) to 4.2 min (bands at 320 k-points) on 16 vCPUs (Intel Xeon), summing to 44 min.", "BoltzTraP2, band interpolation and Boltzmann transport, 6 runs (24 atoms, 8 bands): from 6 s (36 irreducible k-points) to 94 s (2,670 irreducible k-points) on 4 vCPUs (AMD EPYC), summing to 2.3 min.", "Together these used 12 vCPU-hours."]}}